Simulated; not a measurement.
{"formula": "K4SnTe2Se2", "space_group": "Pnma", "property": "band gap", "method": {"name": "HSE06, without phonons or spin–orbit coupling, but for the values that name the coupling", "program": "dft", "known_error": "In our tests on 150 semiconductors to which it gave 1 to 4 eV, HSE06 missed the measured gap by 0.3 eV on average, and was up to about 1 eV too narrow in ionic ones."}, "notes": ["The change that spin–orbit coupling makes to the gap is from HSE06 made self-consistent with it.", "HSE06's band edges weren't searched for again with the coupling, so its gap with that may really be narrower.", "In our tests on 16 gaps under 4 eV, HSE06 with the coupling was 0.2 eV narrower than measured on average, and it can be 1 eV narrower in an ionic crystal."], "caution": "The crystal's structure or ground state is in some doubt; see the notes after the results.", "values": {"band_gap_eV": 2.42, "gap_type": "direct", "valence_top_at": "Γ", "conduction_bottom_at": "Γ", "least_direct_gap_eV": 2.42, "band_gap_with_spin_orbit_eV": 2.29, "least_direct_gap_with_spin_orbit_eV": 2.29}, "structure": {"cell": {"a": 14.754, "b": 10.618, "c": 8.433}, "sites": [["K", "4a", 0, 0, 0], ["K", "4c", 0.0671, 0.25, 0.4777], ["K", "8d", 0.2283, 0.5349, 0.6446], ["Sn", "4c", 0.3389, 0.25, 0.7643], ["Te", "4c", 0.1618, 0.25, 0.877], ["Te", "4c", 0.3325, 0.25, 0.4356], ["Se", "8d", 0.0822, 0.5536, 0.3564]], "relaxed_in": "r²SCAN+rVV10", "starting_structure": "a calculated one from the Materials Project"}, "ground_state": {"method": "r²SCAN+rVV10", "program": "dft", "energy_above_hull_meV_per_atom": 0, "band_gap_eV": 1.95, "band_gap_with_spin_orbit_eV": 1.84, "magnetic_order": "none"}, "notes_on_the_results": {"notes": ["The remaining notes are on the crystal's structure and ground state.", "The ground state's band edges weren't searched for again with spin–orbit coupling, so its gap with that may be too wide."]}, "run_times": {"this_property": ["HSE06 single point with band energies (36 atoms, 4 k-points, bands at 6 k-points): 53 s on 32 vCPUs (AMD EPYC).", "HSE06 single point (36 atoms, 4 k-points): 27 s on 32 vCPUs (AMD EPYC).", "HSE06+SOC single point (36 atoms, 4 k-points): 2.4 min on 32 vCPUs (AMD EPYC).", "Together these used 2.0 vCPU-hours."]}}